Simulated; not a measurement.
{"material": "amorphous SiO₂/largely crystalline HfO₂ with an oxide layer of 75% Ca and 25% Zr", "family": "dipole layers between amorphous silica and largely crystalline hafnia", "design": {"dopant": "Ca", "codopant": "Zr", "share": 25}, "added_cations_1e14_per_cm2": {"Ca": 5.44, "Zr": 1.81}, "method": "Learned potentials made this structure. NEP89 quenched the two films, and PET-MAD relaxed them, and then, with every mass set to 25 u, melted the middle of the stack at 5000 K, held it at 3200 K for 4.5 ps, cooled it to 1400 K in 9 ps and then to 100 K, and relaxed it. r²SCAN at 500 eV (PAW, Γ point, dipole correction) then relaxed it for up to 12 steps, towards 0.12 eV/Å. Atoms tagged 0 stayed where the potentials put them, and those tagged 2 moved as one body. The undoped stacks' and crystalline oxides' values were calculated beforehand in the DFT code, with the same PAW files. A threshold shift is the vacuum step of a blank, which is the same stack with a layer of HfO₂, less this stack's.", "check_against_measurements": "This method missed its check: for six elements, differences between mean shifts were 0.32 V off, where 0.25 was allowed and predicting no change gives 0.44. That supports a large change's direction, and not its size. The other quantities are unchecked. No measured shift was compared for Ca. No measured shift was compared for Zr.", "limits": "There is no silicon channel, gate metal or fixed charge, and the layer was put at the interface by hand. The potentials have no explicit long-range electrostatics. PET-MAD's energies favour large dipoles more than r²SCAN's do, so it probably exaggerates differences between layers. The slab's free faces can set its gap. The melt's height is fixed by an assumed volume for each oxide, which the added thickness mostly repeats.", "note": "This is one small glass. Its step scatters from glass to glass by 0.6 to 1.2 V, depending on the layer, so only the mean of many is a prediction. A state's shares are as the DFT code divides it among the atoms, and another division would give other shares.", "zero_of_the_shifts": "The blank only adds HfO₂ to HfO₂, which should shift nothing, yet its vacuum step lies 0.26 ± 0.05 V from that of the stack with no layer, for an unknown cause. So the zero of these shifts is unsure by about that much, and those from the blank were mostly more negative than the measured ones.", "threshold_shift_of_all_cells_V": {"mean": -0.646, "standard_error": 0.07, "cells": 127, "mean_from_the_stack_with_no_layer": -0.382}, "r2SCAN": {"vacuum_step_hafnia_less_silica_eV": 0.593, "slab_gap_eV": 3.525, "highest_filled_state_shares": {"O": 0.95, "Si": 0.0, "Hf": 0.05, "Ca": 0.0, "Zr": 0.0}, "lowest_empty_state_shares": {"O": 0.66, "Si": 0.29, "Hf": 0.0, "Ca": 0.04, "Zr": 0.0}, "threshold_shift_V": -2.22, "largest_force_left_eV_per_angstrom": 0.067, "dopants": {"Ca": {"effective_coordination_number": 4.46, "oxygen_bond_angstrom": 2.303, "share_of_its_oxygens_on_Si": 0.5, "share_of_its_oxygens_on_Hf": 0.61}, "Zr": {"effective_coordination_number": 5.21, "oxygen_bond_angstrom": 2.063, "share_of_its_oxygens_on_Si": 0.44, "share_of_its_oxygens_on_Hf": 0.56}}, "Si_O_Si_bridges": 41, "oxygens_on_one_Si": 14, "O_O_bonds": 0}, "structure_from_the_learned_potentials": {"cell_angstrom": [10.5, 10.5, 29.0], "elements": "O O O Si O Si Si Si O O O O O O Si O Si Si O O O O O O Si O Si O O Si Si Si O Si O O O Si Si O O O O O O O O Si O O O Si O Si O O O O O O Si O Si O Si O Si O Si O Si O O O O O O O Hf O O O O O O Hf Hf Hf O Hf O Hf O O Hf O O O O O O O O O O Hf O O Hf O O O O Hf O Hf Hf O O O O Hf O Hf O O Hf O O O Hf Hf O O Hf Hf Hf Hf O Hf Hf O O Hf O O Ca O Ca Ca O O O Ca Zr O Zr Ca Ca O O O", "tags": "101000111111111001111000110001010101111100111011101011100000001001110000112112112122122211111222121211211222112211112222212112211111212222212221111111111111111111", "positions_angstrom": [[6.024, 9.84, 9.898], [4.009, 0.845, 5.832], [0.383, 10.143, 11.486], [4.506, 9.771, 5.946], [3.148, 3.468, 6.299], [2.521, 4.906, 6.895], [3.494, 4.92, 9.838], [8.609, 3.0, 9.243], [3.083, 5.055, 13.253], [9.845, 8.262, 13.073], [10.289, 3.512, 15.63], [8.315, 9.635, 11.442], [2.558, 5.861, 10.809], [6.377, 7.171, 11.516], [3.656, 5.11, 14.771], [4.399, 2.02, 8.192], [7.486, 9.611, 6.138], [3.67, 1.957, 9.706], [0.054, 6.566, 14.994], [2.613, 0.75, 10.028], [7.122, 1.192, 11.55], [7.993, 0.663, 5.996], [10.472, 0.589, 6.381], [8.596, 8.468, 5.724], [6.747, 10.107, 11.32], [7.614, 5.808, 9.739], [9.773, 7.464, 6.279], [3.448, 8.718, 5.235], [9.188, 4.302, 8.409], [2.057, 9.962, 10.887], [3.411, 1.947, 6.894], [5.615, 7.854, 12.769], [0.634, 7.739, 5.39], [9.63, 2.096, 15.128], [2.069, 1.305, 7.552], [2.829, 9.807, 12.226], [4.074, 7.387, 12.561], [9.738, 8.947, 11.617], [2.845, 6.379, 12.339], [7.012, 2.952, 9.553], [2.666, 6.396, 6.187], [0.243, 10.16, 8.777], [9.952, 7.949, 10.343], [2.961, 3.39, 10.025], [0.293, 1.189, 14.42], [9.349, 5.873, 6.207], [4.873, 1.902, 10.766], [0.003, 6.736, 13.397], [1.837, 8.642, 9.862], [8.902, 1.745, 8.275], [5.901, 9.471, 12.54], [9.834, 4.478, 6.92], [5.018, 5.248, 10.233], [6.338, 2.523, 10.954], [9.433, 3.066, 10.605], [1.863, 9.152, 7.075], [10.144, 7.732, 7.856], [6.03, 9.548, 5.365], [9.42, 3.087, 6.115], [0.948, 4.583, 7.069], [9.185, 1.55, 6.675], [3.348, 5.159, 8.252], [6.213, 6.388, 10.069], [7.209, 9.273, 7.701], [2.166, 7.961, 5.961], [5.308, 4.849, 14.756], [0.36, 8.557, 9.097], [6.462, 3.625, 12.108], [1.078, 0.036, 7.437], [4.611, 9.432, 7.544], [5.838, 8.989, 8.499], [5.655, 7.423, 8.887], [2.787, 1.019, 19.74], [0.283, 0.838, 20.146], [1.654, 4.292, 23.712], [1.285, 7.244, 17.546], [8.383, 7.697, 19.511], [4.093, 0.783, 23.762], [9.504, 0.968, 18.38], [6.162, 7.5, 14.249], [1.689, 2.545, 21.756], [2.506, 4.199, 18.778], [1.653, 0.792, 23.709], [6.905, 7.786, 23.713], [0.652, 2.107, 17.926], [5.53, 4.286, 22.239], [0.282, 4.288, 22.237], [8.198, 6.035, 23.337], [8.271, 6.995, 16.657], [6.892, 2.433, 19.649], [8.895, 1.355, 16.368], [1.428, 5.907, 19.241], [0.589, 7.819, 20.0], [4.095, 4.285, 23.763], [5.53, 0.784, 22.24], [9.343, 0.788, 23.765], [2.781, 9.34, 15.776], [1.691, 9.536, 21.755], [9.806, 5.575, 12.623], [9.346, 4.287, 23.762], [8.038, 0.65, 19.758], [9.987, 5.745, 18.135], [9.662, 2.54, 21.947], [3.192, 3.808, 15.598], [8.568, 3.008, 18.891], [8.197, 9.534, 23.338], [9.667, 9.54, 21.949], [4.414, 2.534, 21.949], [7.091, 9.322, 19.492], [3.2, 9.312, 18.552], [6.94, 6.037, 21.754], [9.665, 6.037, 21.944], [5.749, 7.748, 20.088], [4.939, 3.184, 16.606], [3.289, 6.648, 19.09], [9.689, 8.004, 18.072], [8.196, 2.537, 23.34], [4.415, 9.534, 21.947], [6.941, 9.531, 21.756], [6.905, 4.289, 23.71], [1.655, 7.785, 23.706], [4.368, 0.515, 18.546], [1.691, 6.033, 21.75], [9.582, 5.354, 16.192], [0.329, 4.33, 20.179], [4.415, 6.034, 21.947], [0.279, 0.79, 22.239], [5.561, 0.779, 20.166], [3.651, 1.707, 17.099], [5.914, 4.343, 20.041], [1.588, 9.733, 19.649], [1.563, 2.67, 19.579], [9.347, 7.785, 23.759], [5.224, 7.322, 17.353], [0.282, 7.786, 22.234], [5.533, 7.784, 22.24], [2.946, 6.034, 23.335], [2.945, 2.536, 23.338], [4.095, 7.784, 23.763], [5.125, 6.128, 19.089], [2.946, 9.533, 23.337], [6.939, 2.535, 21.757], [6.902, 0.785, 23.71], [3.108, 7.901, 16.983], [5.986, 2.25, 15.164], [3.424, 6.487, 15.511], [1.79, 2.14, 16.036], [5.993, 1.99, 17.891], [6.901, 0.283, 16.326], [9.572, 1.544, 12.122], [5.732, 4.887, 17.413], [8.541, 2.398, 13.937], [1.526, 7.148, 12.888], [9.568, 5.478, 10.48], [6.891, 3.598, 14.032], [7.823, 4.864, 15.306], [6.395, 6.44, 15.983], [1.602, 9.528, 14.007], [8.555, 5.326, 19.894], [8.395, 9.623, 17.774], [5.831, 9.773, 17.973], [0.31, 9.778, 18.11]]}, "structure_after_r2SCAN": {"cell_angstrom": [10.5, 10.5, 29.0], "elements": "O O O Si O Si Si Si O O O O O O Si O Si Si O O O O O O Si O Si O O Si Si Si O Si O O O Si Si O O O O O O O O Si O O O Si O Si O O O O O O Si O Si O Si O Si O Si O Si O O O O O O O Hf O O O O O O Hf Hf Hf O Hf O Hf O O Hf O O O O O O O O O O Hf O O Hf O O O O Hf O Hf Hf O O O O Hf O Hf O O Hf O O O Hf Hf O O Hf Hf Hf Hf O Hf Hf O O Hf O O Ca O Ca Ca O O O Ca Zr O Zr Ca Ca O O O", "tags": "101000111111111001111000110001010101111100111011101011100000001001110000112112112122122211111222121211211222112211112222212112211111212222212221111111111111111111", "positions_angstrom": [[6.021, 9.841, 9.889], [4.009, 0.845, 5.832], [0.386, 10.138, 11.453], [4.506, 9.771, 5.946], [3.148, 3.468, 6.299], [2.521, 4.906, 6.895], [3.503, 4.919, 9.841], [8.615, 2.998, 9.252], [3.088, 5.006, 13.202], [9.867, 8.267, 13.071], [10.248, 3.462, 15.646], [8.311, 9.581, 11.405], [2.568, 5.868, 10.791], [6.382, 7.145, 11.508], [3.657, 5.031, 14.732], [4.399, 2.02, 8.192], [7.486, 9.611, 6.138], [3.685, 1.953, 9.717], [0.021, 6.533, 14.982], [2.63, 0.744, 10.035], [7.14, 1.16, 11.546], [7.993, 0.663, 5.996], [10.472, 0.589, 6.381], [8.596, 8.468, 5.724], [6.756, 10.083, 11.316], [7.615, 5.809, 9.701], [9.773, 7.464, 6.279], [3.448, 8.718, 5.235], [9.188, 4.302, 8.409], [2.065, 9.952, 10.892], [3.411, 1.947, 6.894], [5.619, 7.824, 12.771], [0.634, 7.739, 5.39], [9.608, 2.037, 15.139], [2.069, 1.305, 7.552], [2.821, 9.789, 12.234], [4.077, 7.368, 12.542], [9.746, 8.94, 11.615], [2.851, 6.357, 12.338], [7.024, 2.933, 9.558], [2.666, 6.396, 6.187], [0.243, 10.16, 8.777], [9.98, 7.938, 10.342], [2.97, 3.386, 10.022], [0.295, 1.166, 14.406], [9.349, 5.873, 6.207], [4.889, 1.9, 10.769], [0.003, 6.726, 13.394], [1.852, 8.648, 9.84], [8.902, 1.745, 8.275], [5.907, 9.44, 12.526], [9.834, 4.478, 6.92], [5.031, 5.23, 10.214], [6.365, 2.5, 10.972], [9.453, 3.069, 10.6], [1.863, 9.152, 7.075], [10.144, 7.732, 7.856], [6.03, 9.548, 5.365], [9.42, 3.087, 6.115], [0.948, 4.583, 7.069], [9.185, 1.55, 6.675], [3.348, 5.159, 8.252], [6.216, 6.378, 10.062], [7.209, 9.273, 7.701], [2.166, 7.961, 5.961], [5.307, 4.823, 14.691], [0.37, 8.559, 9.101], [6.49, 3.609, 12.108], [1.078, 0.036, 7.437], [4.611, 9.432, 7.544], [5.838, 8.989, 8.499], [5.655, 7.423, 8.887], [2.724, 0.923, 19.717], [0.22, 0.741, 20.143], [1.592, 4.19, 23.715], [1.237, 7.126, 17.532], [8.322, 7.62, 19.531], [4.031, 0.68, 23.765], [9.452, 0.875, 18.397], [6.159, 7.471, 14.245], [1.627, 2.443, 21.759], [2.438, 4.08, 18.742], [1.591, 0.69, 23.712], [6.844, 7.684, 23.716], [0.591, 2.016, 17.937], [5.468, 4.184, 22.242], [0.22, 4.186, 22.24], [8.137, 5.933, 23.34], [8.232, 6.931, 16.646], [6.839, 2.328, 19.661], [8.881, 1.249, 16.343], [1.373, 5.812, 19.244], [0.536, 7.715, 19.989], [4.034, 4.182, 23.766], [5.468, 0.682, 22.243], [9.281, 0.685, 23.768], [2.772, 9.223, 15.786], [1.629, 9.434, 21.758], [9.799, 5.59, 12.588], [9.284, 4.184, 23.766], [7.981, 0.557, 19.768], [9.911, 5.666, 18.15], [9.6, 2.437, 21.95], [3.213, 3.706, 15.525], [8.507, 2.901, 18.886], [8.135, 9.432, 23.341], [9.605, 9.438, 21.952], [4.352, 2.432, 21.952], [7.016, 9.238, 19.5], [3.144, 9.198, 18.559], [6.878, 5.935, 21.757], [9.603, 5.935, 21.946], [5.681, 7.658, 20.076], [4.919, 3.074, 16.617], [3.246, 6.516, 19.073], [9.635, 7.926, 18.104], [8.134, 2.434, 23.343], [4.353, 9.431, 21.95], [6.88, 9.429, 21.759], [6.843, 4.186, 23.713], [1.593, 7.683, 23.709], [4.301, 0.411, 18.537], [1.629, 5.931, 21.754], [9.558, 5.317, 16.201], [0.278, 4.236, 20.173], [4.354, 5.932, 21.95], [0.217, 0.688, 22.242], [5.5, 0.665, 20.156], [3.616, 1.607, 17.071], [5.861, 4.241, 20.022], [1.539, 9.642, 19.656], [1.498, 2.58, 19.592], [9.285, 7.683, 23.762], [5.188, 7.221, 17.34], [0.22, 7.684, 22.238], [5.472, 7.682, 22.243], [2.884, 5.932, 23.338], [2.883, 2.434, 23.341], [4.033, 7.682, 23.766], [5.09, 6.031, 19.092], [2.885, 9.431, 23.34], [6.877, 2.433, 21.76], [6.84, 0.683, 23.713], [3.072, 7.782, 16.993], [5.982, 2.184, 15.17], [3.365, 6.386, 15.487], [1.748, 2.142, 16.086], [5.943, 1.89, 17.896], [6.874, 0.181, 16.346], [9.689, 1.592, 12.173], [5.7, 4.798, 17.38], [8.54, 2.341, 13.93], [1.529, 7.12, 12.884], [9.557, 5.486, 10.472], [6.881, 3.535, 14.056], [7.812, 4.799, 15.31], [6.364, 6.362, 15.978], [1.611, 9.508, 14.049], [8.496, 5.228, 19.914], [8.342, 9.543, 17.784], [5.774, 9.678, 17.962], [0.269, 9.68, 18.114]]}, "run_times": ["melt and quench of 2 cells with the learned potential PET-MAD, 64 runs (162 atoms): 1,955 to 5,903 s each on 4 vCPUs (AMD EPYC, Intel Xeon).", "r²SCAN relaxation, 127 runs (162 atoms): 81 to 926 s each on 16 vCPUs (AMD EPYC, Intel Xeon).", "HSE06 single point, 4 runs (162 atoms): 489 to 983 s each on 16 vCPUs (AMD EPYC, Intel Xeon)."]}